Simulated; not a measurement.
{"title": "A matched pair for the selective deposition of HfO₂: HfCp(OMe)₃, with no inhibitor, on Si₃N₄ and on SiO₂", "precursor": "HfCp(OMe)₃ [(cyclopentadienyl)trimethoxohafnium]", "series": ["Selective deposition: HfCp(OMe)₃ [(cyclopentadienyl)trimethoxohafnium], with no inhibitor, on two surfaces. The first is each member in turn, and the second is amorphous SiO₂ with 4.1 OH per nm²", "Selective deposition: each precursor, with no inhibitor, on two surfaces. The first is amorphous Si₃N₄ with 4.3 NH₂ and 4.3 NH per nm², and the second is amorphous SiO₂ with 4.1 OH per nm²"], "method": "Plane-wave PAW DFT, on periodic slabs. Learned potentials quenched any glass and proposed the poses and paths, and r²SCAN+rVV10 refined the lowest, so it gives the structures, bond lengths and charges. The other functionals' energies are single points on those structures, with hybrids only where the slab has a gap. A lower pose or path may exist, and only a few sorts of first reaction were searched.", "known_errors": "Such calculations failed our test of whether they predict a measured selectivity. A kinetic rule, which we fixed beforehand, turned their energies into a call of growth on one surface, on the other, or with no selectivity. It was right for 22 of 50 published cases (44%), where always saying “no selectivity” is right for 25. Of the 25 selective cases it got 6 and had 3 backwards, and it called 9 of the other 25 selective. Where all the functionals agreed it was right for 19 of 38. On 24 further cases it got 11, as does that same guess. This tests the slabs, the energies and that rule together, and says nothing of any one energy's accuracy. The simpler comparisons of rates that are given here weren't tested themselves, and neither they nor the methods' agreement should be read as a forecast of whether or where a film grows. Each surface is one small, ideal patch, which is taken to stay as it is. A rate is that of the most reactive site that was found, however scarce, so a face with few such sites can seem as reactive as one with many. Steps, grain boundaries, dirt, later reactions, the precursor's decomposition in the gas and the growth of nuclei are left out, so a ratio of first steps' rates isn't a film's selectivity. This method's transition states missed our check against measurements: r²SCAN+rVV10 put 18 of 19, mostly of small molecules on silicon and metals, lower against the gas than experiments do, and was off by 0.38 eV on average (76% of their mean size, or 3.7 decades in a rate at 250 °C), and rev-vdW-DF2 by 0.30 eV (59%). A second check judged r²SCAN+rVV10's mean errors by pass marks that we fixed beforehand. Its measurements are mostly of small molecules, and its desorptions mostly of weakly bound ones, near 200 K. The 55 free-energy barriers to desorption from metals were 22% off, mostly too high, which passes, but is no better than guessing one value for all (rev-vdW-DF2 was 30% off, mostly too low, and misses). Without Au and Ag r²SCAN+rVV10's error is 32%, which would miss. The 31 on bare oxides and graphite were 18% off, which passes (rev-vdW-DF2 was 29% off, and misses). The 20 prefactors of desorption were 1.5 decades off, mostly too high, which only just passes, but is no better than guessing one value for all. The 16 free-energy barriers to a first reaction on metals were 26% off, mostly too low, which misses (rev-vdW-DF2 was 26% off, mostly too low, and misses). The 14 free-energy barriers to a layer's decomposition on metals were 51% off, mostly too high, which misses, and is no better than guessing one value for all (rev-vdW-DF2 was 50% off, and misses). The worst was four times too high, in a perfect layer that left its fragments no free site, and 3 more layers gave no value. The 10 chances that a precursor reacts at a collision were 4.2 decades off, too high in 8, which misses, and is no better than guessing one value for all (rev-vdW-DF2 was 4.0 decades off, too high in 8, and misses). About half of those references are our estimates from the dose that saturates a face, whereas the calculation is for its best site. The 12 chances that H₂ or CH₄ reacts at a collision with a metal were 1.6 decades off, too high in 12, which passes (rev-vdW-DF2 was 1.0 decades off, too high in 10, and passes). The 43 full layers' densities were 27% off, which misses. On metals the outcome was right for 42 of 43 molecules that react on heating, and 18 of 27 that leave whole, which misses. Another 5 of its slowest cases hadn't ended. No rate was checked for a precursor of Mo, Ru or Hf, on a native oxide, or for any precursor on a layer. The Si₃N₄ slab isn't in its lowest form. The values here count from the slab as it was prepared, unless they say otherwise. The SiO₂ slab isn't in its lowest form. The values here count from the slab as it was prepared, unless they say otherwise.", "definitions": "Energies are electronic ones, in eV, with no zero-point term. A binding energy, a top and a reaction energy count from the surface and the molecule apart, and are negative where they lie lower. A reaction's top is its highest saddle, or what stands in for one, and its products may lie higher still. Its barrier is that top above the whole molecule's bound state, as it's given. No barrier was searched between that state and the gas or a path's start, so the desorption barrier is taken as the binding's size. A reaction's values are those of the site where its path was followed, and its product may lie lower at another. A table of the fastest reaction's rates takes each method's own fastest at each temperature. A star marks what is bound to the surface, and ·H a molecule or ligand that has taken up a hydrogen.", "rates": {"about": "Rates are by transition-state theory, from each named method's energies on r²SCAN+rVV10's structures, with a value for each temperature. The spread is the range of the methods' logarithms. rev-vdW-DF2 and optB88-vdW are close kin, so their agreement shows little. Gases are ideal, with their translation, rigid rotation, symmetry number and spin. Calculated vibrations are r²SCAN+rVV10's harmonic ones, of the whole molecule and of the surface's light atoms that it engages. A small imaginary one counts as real, and any under 50 cm⁻¹ is raised to that. Estimated vibrations come from a rule of ours, which turns a gas's rigid motions into soft vibrations and is fitted to calculated ones, so their prefactors are only typical ones. On 919 calculated states, most of them outside that fit, it misses the free energy's thermal part by 12% on average (about 13-fold in a rate at 280 °C), and by far more with bulky ligands, so it's shifted to match a like calculated state where there is one. Every site is taken to cover 0.2 nm², to match the calculated one, to ignore its neighbours and to trap each molecule that strikes it while it's empty. Desorption follows from that by detailed balance. “At once” marks a constant over kT/h, about 10¹³ s⁻¹, where this theory fails and no spread is given. A reaction's rate is how fast an unreacted site is converted for good, if that were its only reaction. A product can fall back until its by-product leaves, or until a further step uses it up, which is assumed to take a second. Only the time that a site spends unreacted is counted, so a rate can exceed that step's. The rate includes the wait for a molecule, so it can't exceed the collisions, and methods that all reach that limit may still differ on the barrier. Tunnelling, other conformers and a weakly bound molecule's free gliding are left out, so the spread isn't the whole error. These are single steps on an ideal face, and not rates of growth.", "celsius": [150, 250, 350], "pressures_Pa": {"precursor": 10}}, "surfaces": {"Si₃N₄": {"is": "amorphous Si₃N₄ with 4.3 NH₂ and 4.3 NH per nm²", "note": "This is one patch of 1.2 nm² of one glass, whose sites differ from each other and from other patches'. Its top has tetrahedra that share an edge, which may be unusually reactive.", "slab's_band_edges_from_the_vacuum_eV": {"r²SCAN+rVV10": {"highest_filled": -4.53, "lowest_empty": -0.76}, "HSE06-D3(BJ)": {"highest_filled": -5.15, "lowest_empty": -0.75}}}, "SiO₂": {"is": "amorphous SiO₂ with 4.1 OH per nm²", "note": "This is one patch of 1.5 nm² of one glass, whose sites differ from each other and from other patches'. It has strained small rings, and hollows about 5 Å deep.", "slab's_band_edges_from_the_vacuum_eV": {"r²SCAN+rVV10": {"highest_filled": -8.15, "lowest_empty": -1.93}, "HSE06-D3(BJ)": {"highest_filled": -9.09, "lowest_empty": -1.75}}}}, "precursor_on_the_clean_surfaces": {"Si₃N₄": {"cell": "1.16 nm², 105 atoms before the gas, 1×1 k-points and 540 eV", "whole_molecule": {"held_by": "1 bond between its O and the face's Si, 1 bond between its Hf and the face's N and 2 hydrogen bonds between its O and the face's H", "shortest_distances_Å": {"its O to the face's Si": 1.86, "its Hf to the face's N": 2.36, "its O to the face's H": 2.13}, "its_most_stretched_bond": "Hf–O, by 12%", "bader_charge_of_the_bound_molecule_e": -0.14, "binding_energy_eV": {"r²SCAN+rVV10": -1.32, "rev-vdW-DF2": -1.03, "optB88-vdW": -1.31, "HSE06-D3(BJ)": -1.36, "ωB97M-V": -1.46, "spread": "0.43 eV (33%)"}, "vibrations": "calculated", "desorption": {"log10_prefactor_per_second_at_250_C": 22.6, "log10_rate_constant_per_second": {"r²SCAN+rVV10": [8.5, 11.2, 13.0], "rev-vdW-DF2": [11.9, "at once", "at once"], "optB88-vdW": [8.5, 11.2, 13.0], "HSE06-D3(BJ)": [8.0, 10.8, 12.7], "ωB97M-V": [6.7, 9.8, 11.8], "spread": [5.2, null, null]}}}, "fastest_reaction_by_r²SCAN+rVV10_at_250_C": {"equation": "N–H* + HfCp(OMe)₃ → N–Hf(C₅H₅)(OMe)₂* + MeOH", "sort": "exchange of its OMe with the face's N–H", "lengths_at_its_top_Å": {"N–H, parting": 1.42, "H–O, forming": 1.11, "Hf–N, forming": 2.26}, "barrier_eV": {"r²SCAN+rVV10": 0.7, "rev-vdW-DF2": 0.65, "optB88-vdW": 0.69, "HSE06-D3(BJ)": 0.72, "ωB97M-V": 0.85, "spread": "0.20 eV (29%)"}, "top_eV": {"r²SCAN+rVV10": -0.62, "rev-vdW-DF2": -0.38, "optB88-vdW": -0.62, "HSE06-D3(BJ)": -0.64, "ωB97M-V": -0.61, "spread": "0.26 eV (42%)"}, "reaction_energy_with_the_by_product_in_the_gas_eV": {"r²SCAN+rVV10": -0.13, "rev-vdW-DF2": 0.02, "optB88-vdW": -0.14, "HSE06-D3(BJ)": -0.31, "ωB97M-V": -0.23, "spread": "0.33 eV (254%)"}, "desorption_barrier_of_the_by_product_eV": {"r²SCAN+rVV10": 0.5, "rev-vdW-DF2": 0.4, "optB88-vdW": 0.5, "HSE06-D3(BJ)": 0.35, "ωB97M-V": 0.43, "spread": "0.15 eV (30%)"}, "vibrations": "calculated", "log10_prefactor_per_second_at_250_C": 13.3}, "log10_rate_of_the_fastest_reaction_per_site_per_second": {"r²SCAN+rVV10": [0.8, 0.2, -0.5], "rev-vdW-DF2": [-1.3, -1.9, -2.4], "optB88-vdW": [0.9, 0.3, -0.5], "HSE06-D3(BJ)": [2.1, 0.7, -0.3], "ωB97M-V": [1.6, 0.4, -0.5], "spread": [3.4, 2.6, 2.1]}, "other_reactions": [{"equation": "N–H* + HfCp(OMe)₃ → N–Hf(OMe)₃* + CpH", "r²SCAN+rVV10": {"top_eV": -0.01, "reaction_energy_with_the_by_product_in_the_gas_eV": -0.33}}]}, "SiO₂": {"cell": "1.45 nm², 101 atoms before the gas, 1×1 k-points and 540 eV", "whole_molecule": {"held_by": "2 hydrogen bonds between its O and the face's H", "shortest_distances_Å": {"its O to the face's H": 1.59}, "its_most_stretched_bond": "Hf–O, by 3%", "bader_charge_of_the_bound_molecule_e": 0.09, "binding_energy_eV": {"r²SCAN+rVV10": -1.45, "rev-vdW-DF2": -1.36, "optB88-vdW": -1.67, "HSE06-D3(BJ)": -1.58, "ωB97M-V": -1.44, "spread": "0.31 eV (21%)"}, "vibrations": "calculated", "desorption": {"log10_prefactor_per_second_at_250_C": 22.1, "log10_rate_constant_per_second": {"r²SCAN+rVV10": [6.0, 9.1, 11.1], "rev-vdW-DF2": [7.1, 10.0, 11.9], "optB88-vdW": [3.4, 7.0, 9.4], "HSE06-D3(BJ)": [4.4, 7.8, 10.1], "ωB97M-V": [6.1, 9.2, 11.2], "spread": [3.7, 3.0, 2.5]}}}, "fastest_reaction_by_r²SCAN+rVV10_at_250_C": {"equation": "O–H* + HfCp(OMe)₃ → O–Hf(C₅H₅)(OMe)₂* + MeOH", "sort": "exchange of its OMe with the face's O–H", "lengths_at_its_top_Å": {"O–H, parting": 1.1, "H–O, forming": 1.33, "Hf–O, forming": 2.29}, "barrier_eV": {"r²SCAN+rVV10": 0.31, "rev-vdW-DF2": 0.36, "optB88-vdW": 0.4, "HSE06-D3(BJ)": 0.41, "ωB97M-V": 0.37, "spread": "0.10 eV (32%)"}, "top_eV": {"r²SCAN+rVV10": -1.14, "rev-vdW-DF2": -1.0, "optB88-vdW": -1.27, "HSE06-D3(BJ)": -1.17, "ωB97M-V": -1.08, "spread": "0.27 eV (24%)"}, "reaction_energy_with_the_by_product_in_the_gas_eV": {"r²SCAN+rVV10": -1.13, "rev-vdW-DF2": -1.07, "optB88-vdW": -1.27, "HSE06-D3(BJ)": -1.31, "ωB97M-V": -1.18, "spread": "0.24 eV (21%)"}, "desorption_barrier_of_the_by_product_eV": {"r²SCAN+rVV10": 0.64, "rev-vdW-DF2": 0.51, "optB88-vdW": 0.62, "HSE06-D3(BJ)": 0.51, "ωB97M-V": 0.64, "spread": "0.13 eV (20%)"}, "vibrations": "calculated", "log10_prefactor_per_second_at_250_C": 12.6}, "log10_rate_of_the_fastest_reaction_per_site_per_second": {"r²SCAN+rVV10": [4.1, 4.1, 3.5], "rev-vdW-DF2": [4.1, 3.8, 2.5], "optB88-vdW": [4.1, 4.1, 4.0], "HSE06-D3(BJ)": [4.1, 4.1, 3.7], "ωB97M-V": [4.1, 4.0, 3.1], "spread": [0.0, 0.3, 1.5]}, "other_reactions": [{"equation": "O–H* + HfCp(OMe)₃ → O–Hf(OMe)₃* + CpH", "r²SCAN+rVV10": {"top_eV": -0.41, "reaction_energy_with_the_by_product_in_the_gas_eV": -0.88}}]}}, "comparison": {"about": "These are calculated steps on ideal slabs, and no forecast of whether or where a film grows, even where the methods agree. A rule that we built on such steps called 22 of 50 published cases of selective deposition rightly (44%), where always saying “no selectivity” gets 25. What follows comes from the same states as the rates above. The precursor's uptake is how often an empty site gains it for at least a second. Where the bound molecule stays that long, every collision is assumed to count, less any that a calculated saddle before that state turns back. Otherwise it's the collisions times the chance of its likeliest reaction that leaves its central atom there. It has a range where a product can fall back or carry that atom off, or where the whole molecule, if it ignored its neighbours, would fill most sites but leaves within a second, as the further step that uses that state up takes a second or no time. Where r²SCAN+rVV10 has a by-product leave within that second, its calculated exit is the further step, and gives no range.", "log10_of_the_precursor's_uptake_on_Si₃N₄_over_that_on_SiO₂": {"r²SCAN+rVV10": [-3.4, -3.9, -4.0], "rev-vdW-DF2": [-5.4, -5.7, -4.9], "optB88-vdW": [-3.2, -3.8, -4.4], "HSE06-D3(BJ)": [-2.1, -3.4, -3.9], "ωB97M-V": [-2.5, -3.6, -3.6], "spread": [3.3, 2.3, 1.3]}, "at_250_C": "By r²SCAN+rVV10, on Si₃N₄ the precursor is taken up by reacting (N–H* + HfCp(OMe)₃ → N–Hf(C₅H₅)(OMe)₂* + MeOH), at about 10^0 s⁻¹. On SiO₂ the precursor is taken up by reacting (O–H* + HfCp(OMe)₃ → O–Hf(C₅H₅)(OMe)₂* + MeOH), at about 10^4 s⁻¹. Its calculated uptake is at least tenfold faster on SiO₂ by all 5 methods. It's over 1 s⁻¹ on both by r²SCAN+rVV10, optB88-vdW, HSE06-D3(BJ) and ωB97M-V."}, "run_times": {"about": "Measured hours of all the calculations that this pair draws on, most of which other records share. A card is a GPU.", "programs": ["dft", "dft", "PET-MAD-S 1.6.0", "simple-dftd3 1.7"], "r²SCAN+rVV10": {"core_hours": 230.0, "card_hours": 0.29}, "rev-vdW-DF2": {"core_hours": 16.25}, "optB88-vdW": {"core_hours": 11.9}, "HSE06-D3(BJ)": {"core_hours": 24.76, "card_hours": 0.07}, "ωB97M-V": {"core_hours": 33.48, "card_hours": 0.15}, "searches, and other runs": {"core_hours": 172.53, "card_hours": 0.13}}}